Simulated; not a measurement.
{"formula": "C10H11Cl2N3Pd", "space_group": "P-1", "property": "effective masses", "method": {"name": "r²SCAN+rVV10 without spin–orbit coupling or phonons, as the bare bands' conductivity masses, averaged over each edge's carriers at 300 K", "program": "The DFT code and BoltzTraP2 26.3.1"}, "notes": ["A carrier's mass is the harmonic mean over directions.", "The distance to the next band is the least at one k-point, among the states within 0.1 eV of the edge.", "A density-of-states mass gives the effective density of states at 300 K, and can lie under the conductivity mass where a band isn't parabolic.", "Values are capped at 50 mₑ. A heavier mass is only rough, and the interpolation's noise can make it far too light.", "Coordinates of k are in the reciprocal axes of the conventional cell.", "The remaining notes are on the crystal's structure and ground state.", "In a crystal of molecules, the gap in r²SCAN+rVV10 was typically 35 to 45% narrower than by G₀W₀ in our tests."], "caution": "Some of these results are doubtful; see the notes after them.", "values": {"electron_mass_mₑ": 12, "electron_masses_by_direction_mₑ": {"at 17° from [101]": 6.0, "at 9° from the normal to the ac plane": 19, "at 21° from a": 33}, "electron_density_of_states_mass_mₑ": 8.6, "effective_density_of_conduction_states_at_300_K_per_cm3": 6.3e+20, "conduction_bottom_at": "zone-boundary point k = (0, 0.5, −0.5)", "distance_to_the_next_conduction_band_eV": 0.0, "hole_mass_mₑ": 7.0, "hole_masses_by_direction_mₑ": {"at 19° from c": 4.2, "at 21° from the normal to the bc plane": 5.3, "normal to the ac plane": "over 50"}, "hole_density_of_states_mass_mₑ": 7.0, "effective_density_of_valence_states_at_300_K_per_cm3": 4.7e+20, "valence_top_at": "zone-boundary point k = (0.5, 0.5, −0.5)", "distance_to_the_next_valence_band_eV": 0.03}, "structure": {"cell": {"a": 7.939, "b": 8.574, "c": 9.075, "alpha": 103.38, "beta": 98.49, "gamma": 97.65}, "sites": [["Pd", "2i", 0.2273, 0.0048, 0.4226], ["C", "2i", 0.0987, 0.324, 0.3747], ["C", "2i", 0.1286, 0.2548, 0.0938], ["C", "2i", 0.186, 0.1315, 0.0029], ["C", "2i", 0.193, 0.0802, 0.2352], ["C", "2i", 0.2519, 0.3644, 0.5035], ["C", "2i", 0.3021, 0.8823, 0.0405], ["C", "2i", 0.3099, 0.524, 0.5889], ["C", "2i", 0.4482, 0.5589, 0.7108], ["C", "2i", 0.4669, 0.2764, 0.6493], ["C", "2i", 0.4716, 0.5675, 0.2592], ["N", "2i", 0.1348, 0.221, 0.2356], ["N", "2i", 0.2259, 0.026, 0.0922], ["N", "2i", 0.3288, 0.2421, 0.5351], ["H", "2i", -0.012, 0.2594, 0.4084], ["H", "2i", 0.0663, 0.4357, 0.349], ["H", "2i", 0.0807, 0.3596, 0.0693], ["H", "2i", 0.1982, 0.1069, 0.8832], ["H", "2i", 0.2417, 0.7842, 0.0829], ["H", "2i", 0.2494, 0.6206, 0.5575], ["H", "2i", 0.2789, 0.8496, 0.9151], ["H", "2i", 0.36, 0.5473, 0.1686], ["H", "2i", 0.441, 0.9091, 0.0861], ["H", "2i", 0.4943, 0.6837, 0.7778], ["H", "2i", 0.4725, 0.8254, 0.334], ["Cl", "2i", 0.0818, 0.742, 0.2964], ["Cl", "2i", 0.2944, 0.9283, 0.6573]], "relaxed_in": "r²SCAN+rVV10", "starting_structure": "a measured one from the Crystallography Open Database"}, "ground_state": {"method": "r²SCAN+rVV10", "program": "dft", "energy_above_hull_meV_per_atom": 239, "magnetic_order": "none"}, "notes_on_the_results": {"notes": ["Holes, whose edge lies at the zone-boundary point k = (0.5, 0.5, −0.5): 4.20 mₑ at 19° from c, 5.33 at 21° from the normal to the bc plane and 240 normal to the ac plane, with a harmonic mean of 6.98. Their density-of-states mass, with all bands and valleys, is 7.02 mₑ. At the edge's own wavevector, the next band lies 0.20 eV lower. Among the states within 0.1 eV of the edge, that vertical distance falls to about 0.03 eV.", "HSE06 puts the conduction bottom at zone-boundary point k = (0.5, 0, 0), so the electrons' masses may differ from these.", "The remaining notes are on the crystal's structure and ground state.", "Its volume ends 6% smaller and its cell's a ends 6% shorter than in the measured structure from which it began. The calculation leaves out thermal and zero-point expansion."], "on_the_method": {"known_error": "We have no test on crystals of molecules or on bands as narrow as its electrons' and holes', whose masses depend strongly on the functional, and whose real carriers often hop as small polarons."}}, "run_times": {"this_property": ["r²SCAN+rVV10 single point with band energies, 4 runs (54 atoms, 18 k-points): from 26 s (bands at 61 k-points) to 97 s (bands at 320 k-points) on 16 vCPUs (Intel Xeon), summing to 4.6 min.", "BoltzTraP2, band interpolation and Boltzmann transport (54 atoms, 10 bands, 321 irreducible k-points): 3 s on 4 vCPUs (Intel Xeon).", "Together these used 74 vCPU-minutes."]}}